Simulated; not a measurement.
{"formula": "Y2Ir3AlSi4", "space_group": "P-4m2", "property": "optical response and colour of a metal", "method": {"name": "r²SCAN", "program": "dft", "known_error": "In our tests on 21 metals, its reflectance near 633 nm missed the measured one by 4 percentage points in the median, but by 19 to 28 in copper, TiN and AuAl₂, and in an earlier test by 38 in VN."}, "notes": ["The spectrum is that of independent particles, without local fields or spin–orbit coupling. The free electrons' damping isn't calculated, but taken as 0.1 eV. The transitions between bands are smeared by 0.1 eV, and their lifetimes, which would smooth peaks and dips, are left out.", "A reflectance is a flat surface's at normal incidence, and the colour is that of its mirror reflection in daylight. They and ε are means over polarisations. The film is free-standing and has that mean ε, and the sunlight is AM1.5G. The sphere is far smaller than the wavelength, and a value for a range is a mean over photon energy.", "The lowest plasmon is taken as the first energy at which ε₁ rises through zero with an ε₂ under 2, or under 5 if that zero is sharp. The strongest peak of energy loss can lie far higher. Over 8 eV ε₁ often grazes zero, so the plasmon can be many eV wide, and another zero could have counted. Its energy hasn't been tested against measurement."], "structure": {"cell": {"a": 4.051, "c": 10.249}, "sites": [["Y", "2g", 0, 0.5, 0.2554], ["Ir", "1a", 0, 0, 0], ["Ir", "2g", 0, 0.5, 0.6248], ["Al", "1b", 0.5, 0.5, 0], ["Si", "1c", 0.5, 0.5, 0.5], ["Si", "1d", 0, 0, 0.5], ["Si", "2g", 0, 0.5, 0.8552]], "relaxed_in": "r²SCAN", "starting_structure": "a calculated one from the Alexandria database"}, "values": {"unscreened_plasma_energy_of_free_electrons_eV": 4.44, "least_unscreened_plasma_energy_over_polarisations_eV": 2.57, "polarisation_of_plasmon_and_onset": "across c", "lowest_plasmon_eV": 19.03, "interband_onset_eV": null, "reflectance_percent": {"450 nm": 41, "550 nm": 46, "633 nm": 55, "650 nm": 56}, "permittivity_at_633_nm": {"ε1": -4.2, "ε2": 15}, "interband_ε2": {"0.5 eV": 81, "0.75 eV": 40, "1 eV": 28, "1.25 eV": 20, "1.5 eV": 20, "2 eV": 14, "3 eV": 11, "5 eV": 8.3}, "plasmonic_quality_−ε1/ε2_at_633_nm": 0.28, "colour_CIELAB": {"L*": 74, "a*": 8, "b*": 7, "C*": 10}, "sunlight_absorbed_by_an_opaque_piece_percent": 42, "daylight_through_a_10_nm_film_percent": 37, "width_of_hyperbolic_range_eV": 0.0, "absorption_of_a_small_sphere_in_water_um2_per_um3": {"400 to 700 nm": 20, "700 to 1350 nm": 6.2}, "mean_interband_ε2_from_800_to_2500_nm": 33}, "ground_state": {"method": "r²SCAN", "program": "dft", "energy_above_hull_meV_per_atom": 62, "magnetic_order": "none"}, "notes_on_the_results": {"notes": ["The free electrons' plasma energy is 4.44 eV (5.1 across c and 2.6 along c). The plasmon is given for light polarised across c, where the crystal conducts best. That polarisation's ε₁ first rises through zero at 2.29 eV, but with an ε₂ of 8.9 that is too damped to count as a plasmon. The lowest zero that is sharp, or has little loss, is the plasmon at 19.03 eV.", "For light polarised across c, the ε₂ of the transitions between bands is already over 1 at 0.3 eV, the lowest energy that is looked at, so no onset is given. A clear window, in which it stays under 1 just above the plasmon, is looked for only where the plasmon lies under 5 eV.", "At 633 nm, depending on the polarisation, it reflects 54% across c and 59% along c, a contrast of 5 points.", "The absorption of a small sphere of it in water has no strong, clear peak between 0.5 and 5 eV, but rises to 44 μm² per μm³ by 5 eV. The sphere's plasmon needs ε₁ near −3.5 and a small ε₂.", "From 5.75 eV to 6.45 eV, ε₁ is negative for one polarisation and positive for another, and that is the widest of several such stretches. But to count as hyperbolic it has to be larger in size than ε₂ in both, and no such range is 0.05 eV wide. Within that stretch it comes nearest at 6.16 eV, where ε is 1.4 + 7.0i across c and −1.2 + 7.6i along c."]}, "run_times": {"this_property": ["r²SCAN single point with independent-particle optics (10 atoms, 384 k-points, 192-point k-mesh for the optics, 125 bands, k·p interpolation between the k-points): 67 s on 4 vCPUs (AMD EPYC)."]}}